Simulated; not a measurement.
{"formula": "MgGeN2", "space_group": "Pna2_1", "property": "point defect", "of": {"defect": "interstitial H"}, "method": {"name": "DD-RSH-CAM supercell at one k-point, with the atoms held where r²SCAN left them after a search in PBEsol, and corrected for its size", "program": "VASP 6.6.1, with our DFT code for the band gap and the permittivities, and pydefect 0.10.1 for the correction", "known_error": "Hydrogen's levels were 0.13 eV from measured ones on average in eight semiconductors, though in wide gaps it came out deep where a shallow state is also seen."}, "notes": ["Charges from +1 to −1 were calculated, in a supercell of 64 atoms whose images lie 10.0 Å apart. There, at one mean-value k-point, away from Γ, VASP relaxed twelve defect structures with PBEsol, and then, with r²SCAN, the best at each charge that the defect held. A relaxation stops, often at its first step in the second functional, once it is predicted to gain under 4 meV more in the first or 8 meV in the second, and that gain is counted. One that runs out of steps may have up to 50 meV left. The size correction (after Kumagai and Oba) uses a static permittivity of 8.0 to 9.4 by axis.", "VASP then ran DD-RSH-CAM on four of the defect's structures and on the perfect cell, with the atoms held. Those are the states that were stable in r²SCAN or might become so, and the hybrid hasn't tested any other charge. The valence-band top is the perfect cell's highest level, moved by r²SCAN's step from its k-point to the true top, and the gap of 4.9 eV is DD-RSH-CAM's by our DFT code. DD-RSH-CAM's share of exact exchange falls from 100% at short range to 22% at long range, which is the inverse of the crystal's electronic permittivity, and is half way between at 0.4 Å.", "Only its likeliest places were calculated, so a lower one may have been missed. Only the nearest neighbours are listed, so longer bonds may be left out.", "The remaining notes are on the crystal's structure and ground state.", "The gap in r²SCAN is typically 20 to 30% too narrow, by our tests."], "structure": {"cell": {"a": 5.497, "b": 6.606, "c": 5.171}, "sites": [["Mg", "4a", 0.0849, 0.1234, 0], ["Ge", "4a", 0.0736, 0.6258, 0.0078], ["N", "4a", 0.0598, 0.6066, 0.3673], ["N", "4a", 0.1006, 0.1439, 0.406]], "relaxed_in": "r²SCAN", "starting_structure": "a calculated one from the Materials Project"}, "values": {"host_band_gap_eV": 4.86, "stable_charges": [1, -1], "transition_levels": [{"charges": "+1/-1", "above_valence_band_eV": 3.93, "below_conduction_band_eV": 0.93}]}, "ground_state": {"method": "r²SCAN", "program": "our DFT code", "energy_above_hull_meV_per_atom": 0, "magnetic_order": "none"}, "notes_on_the_results": {"notes": ["As the Fermi level rises through the gap, the defect's charge goes from +1 to −1. (+1/−1) lies 3.93 eV above the valence-band top and 0.93 eV below the conduction-band bottom. It takes more than one electron at once (negative U), and there the charge 0 lies 0.88 eV higher by a hydrogen-like estimate.", "Counting from the valence-band top, the study from r²SCAN's energies, in HSE06's gap of 4.1 eV, has (+1/−1) at 3.25 eV. That puts (+1/−1) 0.89 eV below HSE06's conduction-band bottom.", "At a charge of +1, it has 1 N at 1.04 Å. At a charge of −1, it has 2 Ge at 1.78 to 2.08 Å and 2 Mg at 1.91 to 2.32 Å.", "The remaining notes are on the crystal's structure and ground state.", "An estimate puts this formula's other structure higher. It rests on a stored DFT result in our DFT code's r²SCAN+rVV10, shifted by a fit to the scale of our DFT code's r²SCAN. Only the shift depends on a structure that a learned potential relaxed."]}, "run_times": {"this_property": ["Our DFT code, r²SCAN DFPT permittivity and Born charges with their ground state (16 atoms, 54 k-points, 54-point k-mesh for the density and further k-points of its own for the field's response): 29 s on 16 vCPUs (Intel Xeon).", "Our DFT code, RPA@r²SCAN dielectric matrix at one q-point with its ground state (16 atoms, 2 k-points, 783 empty bands, 150 eV screening cutoff): 13 s on 16 vCPUs (AMD EPYC).", "Our DFT code, DD-RSH-CAM single point (16 atoms, 36 k-points): 28 s on 16 vCPUs (AMD EPYC).", "Our DFT code, DD-RSH-CAM's screened stand-in single point with band energies (16 atoms, 36 k-points, bands at 1 k-point): 35 s on 16 vCPUs (AMD EPYC).", "Our DFT code, r²SCAN single point (16 atoms, 54 k-points): 16 s on 4 vCPUs (AMD EPYC).", "Our DFT code, HSE06 single point with band energies (16 atoms, 36 k-points, bands at 1 k-point): 32 s on 16 vCPUs (Intel Xeon).", "Our DFT code, r²SCAN single point with band energies (16 atoms, 108 k-points, bands at 4 k-points): 24 s on 4 vCPUs (AMD EPYC).", "Our DFT code, r²SCAN DFPT Γ-point phonons, permittivity and Born charges with their ground state (16 atoms, 54 k-points, 54-point k-mesh for the density and further k-points of its own for the field's response): 37 s on 16 vCPUs (AMD EPYC).", "pydefect, finite-size charge corrections, 20 runs: 2 to 3 s each on 4 vCPUs, summing to 43 s.", "Its runs, timed or not, include those on the perfect crystal, and the semilocal search for the defect's structures."]}}